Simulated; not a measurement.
{"material": "amorphous Si₅₅C₃₅H₁₀ at 2.130 g/cm³", "nominal_atomic_percent": {"C": 35.0, "H": 10.0, "Si": 55.0}, "how_its_cells_were_made": "Learned potentials (NEPs) cooled 6 melts of about 107 atoms (starting temperature 2900 to 3500 K) at 7.7 to 470 K/ps, at the stated density. Of several coolings of each, the amorphous one of lowest energy was annealed by the learned potential PET-MAD. The amorphous ones were 6 from the NEP fitted to PBEsol. VASP, in r²SCAN+rVV10 without spin, then relaxed each glass's atoms at 0 K. Springs hindered gas molecules from forming while it was hot. The density is an input. So fast a quench leaves far more dangling bonds than a real film has, and the composition may really crystallise or unmix.", "cell": "Number 6 of 6. One cell's values scatter about the glass's.", "atoms_in_the_cell": {"C": 37, "H": 10, "Si": 58}, "structure": {"method": "A learned potential's quench, last relaxed in r²SCAN+rVV10 by our DFT code.", "cubic_cell_side_angstrom": 11.755, "positions_angstrom": {"C": [[1.39, 10.03, 2.86], [3.9, 0.47, 10.95], [7.66, 6.45, 3.05], [4.02, 10.35, 1.7], [4.15, 2.94, 0.75], [1.63, 0.93, 1.3], [3.24, 8.12, 3.95], [6.31, 11.68, 9.25], [8.98, 11.4, 10.76], [8.8, 3.98, 0.9], [7.61, 2.24, 7.79], [4.17, 9.46, 10.52], [6.79, 2.05, 11.09], [6.32, 5.06, 0.54], [2.62, 7.83, 0.82], [4.74, 5.25, 5.1], [8.38, 1.49, 4.94], [6.3, 5.32, 8.2], [5.83, 7.97, 0.9], [3.59, 2.57, 3.4], [5.37, 2.19, 5.75], [4.83, 2.72, 9.13], [8.67, 0.94, 1.75], [3.94, 11.13, 4.65], [3.68, 5.46, 2.31], [1.51, 10.44, 11.53], [6.5, 10.84, 0.33], [6.54, 7.86, 10.02], [6.57, 9.66, 3.33], [4.19, 5.7, 10.82], [6.67, 3.39, 3.07], [3.67, 0.19, 7.65], [0.8, 6.67, 2.79], [5.41, 8.38, 5.82], [7.76, 4.46, 5.64], [5.85, 0.82, 2.87], [6.55, 11.16, 6.3]], "H": [[9.55, 3.63, 3.68], [1.58, 3.65, 1.77], [1.63, 5.4, 11.66], [10.46, 9.07, 11.28], [8.94, 4.53, 8.15], [10.27, 3.34, 5.93], [11.36, 4.68, 11.73], [1.84, 7.07, 9.95], [8.73, 6.63, 8.81], [2.92, 2.8, 7.02]], "Si": [[3.2, 9.95, 3.3], [9.76, 11.09, 2.15], [4.17, 8.84, 0.54], [2.49, 6.51, 11.16], [6.29, 7.77, 2.72], [4.77, 4.64, 9.18], [7.1, 9.01, 11.63], [3.74, 4.41, 3.74], [2.75, 11.04, 6.13], [8.16, 11.11, 9.04], [7.2, 7.98, 6.44], [7.44, 4.84, 2.07], [5.61, 10.11, 5.01], [7.29, 6.93, 8.56], [2.29, 9.72, 9.88], [4.7, 2.09, 10.96], [4.15, 2.04, 7.38], [9.07, 3.25, 5.05], [7.38, 3.72, 11.6], [2.92, 11.45, 0.63], [9.72, 0.38, 5.91], [7.7, 0.49, 0.1], [6.12, 3.84, 4.89], [4.12, 7.81, 7.14], [9.73, 2.22, 0.88], [10.66, 4.24, 1.21], [7.56, 1.58, 3.18], [9.31, 7.37, 3.41], [8.47, 9.7, 3.8], [5.19, 2.47, 2.27], [10.26, 1.03, 10.54], [5.26, 11.04, 10.7], [4.84, 7.22, 4.41], [2.6, 6.95, 2.5], [11.09, 5.74, 2.97], [9.35, 9.89, 0.09], [2.73, 0.17, 9.42], [6.95, 1.27, 6.2], [5.41, 10.9, 7.84], [5.8, 6.63, 11.34], [6.51, 1.79, 9.22], [5.78, 10.87, 2.06], [4.65, 5.55, 7.05], [4.43, 4.78, 0.74], [8.22, 10.19, 6.41], [2.53, 2.51, 1.77], [1.27, 9.16, 1.09], [11.5, 8.19, 2.6], [4.54, 1.15, 4.31], [7.97, 6.25, 4.99], [7.65, 4.15, 7.52], [2.34, 8.59, 5.65], [5.06, 8.74, 9.1], [0.82, 0.43, 11.18], [0.5, 11.7, 2.63], [0.39, 9.47, 4.49], [9.23, 1.25, 8.15], [0.29, 0.02, 5.08]]}}, "density": {"method": "It's an input.", "g_per_cm3": 2.13}, "pressure": {"method": "The static pressure at that density, in r²SCAN+rVV10 by our DFT code.", "known_error": "It was within 1.5 GPa of VASP's in 19 films. It depends on the quench, and isn't a prediction of a deposited film's stress.", "gpa": -5.4}, "thermal_conductivity": {"method": "Calculated by the harmonic theory of Allen and Feldman, in r²SCAN+rVV10 without spin, by our plane-wave PAW DFT code. That relaxed the cell's atoms again at its volume, to 0.003 eV/Å, and found its force constants by perturbation theory, at 500 eV and the k-point (¼, ¼, ¼). They were interpolated to 4×4×4 wavevectors. The long-ranged forces of the Born charges are left out in this cell, where the filled and empty levels at that k-point, which may be a defect's, lie within 0.5 eV, and the levels there are smeared by 0.05 eV. A mode's diffusivity sums its couplings to the others by the heat flux, and we gave that sum's delta function a Gaussian's standard deviation of 1.5 meV, which is four spacings of the lower half of the modes. The modes have Bose–Einstein statistics, and the structure is frozen at every temperature. Anharmonicity, the long free paths of sound waves, any electrons' heat and a film's interfaces are left out.", "known_error": "It failed its check, and can read far too low. For 17 films of silicon nitride, silicon and carbon at room temperature, it gave a median 0.7 of the measured value, and 0.4 to 1.0 for eight in ten. It told them apart no better than one constant does. Hydrogenated silicon came out at a third of the measured value, and a bulk diamond-like carbon at under a tenth. Three carbon films read 0.8 to 1.5 at room temperature, and 0.4 to 0.9 at 100 K.", "cautions": ["Some of these results are doubtful; see the notes after them."], "at_300_k_w_per_m_k": 0.71, "along_x_y_and_z_at_300_k_w_per_m_k": [0.453, 0.852, 0.825], "by_temperature_w_per_m_k": {"100 K": 0.322, "150 K": 0.483, "200 K": 0.591, "250 K": 0.662, "300 K": 0.71, "400 K": 0.768, "500 K": 0.799, "600 K": 0.818}, "notes_on_the_results": {"cautions": ["In this cell, halving or doubling the Gaussian changes the value at 100 K by 13%."]}}, "notes_on_the_results": {"remarks": ["The cells that count have small voids, as 3% of their volume lies over 2.5 Å from any atom."]}, "run_times": ["r²SCAN+rVV10 relaxation, perturbation theory and Allen–Feldman sums in our DFT code (105 atoms): 584 s on 16 vCPUs (AMD EPYC)."]}